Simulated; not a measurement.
{"formula": "UNi4Sn", "space_group": "F-43m", "property": "surface energy and work function", "of": {"face": "(1 1 0)", "termination": "half a plane of Ni, with UNi2Sn at 1.23 Å beneath it as cut"}, "method": {"name": "r²SCAN on a slab", "program": "dft", "known_error": "In our r²SCAN tests on four faces of Fe and Ni, work functions were 0.25 to 1.0 eV too low, and Fe's mean surface energy matched measurement; other magnets' are untested."}, "notes": ["The slab was started in the crystal's magnetic order, and no other was tried at the face.", "Its f electrons can settle in other orbitals than the crystal's, which isn't checked directly. In our tests that moved a metal's surface energy by about 0.1 J/m², and made an oxide's far too high.", "The surface stress is rough: in our test on one face of a metal, it went from 0.8 to 1.9 N/m with the mesh and the thickness.", "The moments are sizes, for each element's outermost atoms, however deep those lie. Each is within a sphere whose radius is about 0.4 of its atom's shortest bond, so a change in that bond at the face changes the value by that alone.", "The cut leaves half of one plane on each side, and a face that ends in a whole plane can have very different values.", "The slab is bare and stoichiometric. A learned potential (PET-OMat) chose its cut and starting positions, from which r²SCAN relaxed it. A reconstruction may have been missed, and no other thickness was tried.", "The values leave out spin–orbit coupling.", "The remaining notes are on the crystal's structure and ground state.", "A partly filled 5f shell has several states in r²SCAN, and a calculation can end in one that is up to 0.1 eV per atom above the lowest, with another gap and another ranking of the magnetic orders. In our tests, r²SCAN's volumes for metals with moments on uranium ran from 4% too small to 7% too large.", "DFT can miss strong correlation in the 5f bands of uranium, so the real states at the Fermi level may be quite different.", "r²SCAN can give a metal moments that are too large, or that the real one lacks, and can choose the wrong order."], "caution": "Some of these results are doubtful; see the notes after them.", "values": {"surface_energy_J_per_m2": 1.47, "work_function_eV": 4.22, "tensile_surface_stress_averaged_over_directions_N_per_m": 2.8, "outer_atoms_move_out_from_slab_middle_A": {"Ni": -0.34}, "moment_within_spheres_of_topmost_atoms_μB": {"U": 1.97}, "their_moment_within_spheres_in_the_crystal_μB": {"U": 1.72}}, "structure": {"cell": {"a": 7.012}, "sites": [["U", "4a", 0, 0, 0], ["Ni", "16e", 0.6241, 0.6241, 0.6241], ["Sn", "4c", 0.25, 0.25, 0.25]], "relaxed_in": "r²SCAN", "starting_structure": "a calculated one from the Materials Project", "slab": {"atoms": 36, "thickness_A": 14.8, "surface_cell": {"a": 4.95, "b": 7.04, "gamma": 90.0}}}, "ground_state": {"method": "r²SCAN", "program": "dft", "energy_above_hull_meV_per_atom": 31, "magnetic_order": "antiferromagnetic", "kind_of_order_is_decided_in_this_method": false}, "notes_on_the_results": {"notes": ["Relaxing moves Sn atoms by up to 1.3 Å, so the values are of a face that has rearranged, and may no longer end as it was cut.", "The final run, on a finer mesh than the relaxation's, leaves forces of up to 0.14 eV/Å, so the moves are rough.", "The cut breaks 23.0 U–Ni (2.90 Å), 17.2 Ni–Ni (2.49 to 2.50 Å), 17.2 Ni–Sn (2.90 to 2.91 Å) and 5.7 U–Sn (3.04 Å) bonds per nm², for the two new faces together.", "Another cut of this face gives 1.49 J/m², as the mean of its two sides.", "Another cut of this face gives 1.49 J/m².", "The remaining notes are on the crystal's structure and ground state.", "The ground state's moments on uranium are the spins alone, without the orbital moments that spin–orbit coupling brings. The real moments on uranium, and their order, may be quite different, and in many such metals they vanish.", "The magnetic order is undecided, since the lowest states are too close to rank with confidence.", "In its magnetic order, a distortion strains the crystal by up to 0.4%, which is averaged out in the structure that is given."]}, "run_times": {"this_property": ["The learned potential PET-OMat, first guess at the structure, which DFT may not use (12 atoms): 10 s on 4 vCPUs (AMD EPYC).", "The learned potential PET-OMat, screening and relaxations of candidate slabs, 3 runs (at most 96 atoms): from 98 s (1 face) to 5.0 min (7 faces) on 16 vCPUs (AMD EPYC), summing to 8.3 min.", "r²SCAN relaxation in a fixed cell, 5 runs (spin-polarised, cell with vacuum): from 3.7 min (48 atoms, 36 k-points, 5 steps) to 11 min (36 atoms, 48 k-points, 7 steps) on 16 vCPUs (AMD EPYC), summing to 35 min.", "r²SCAN single point, 8 runs (spin-polarised): from 65 s (12 atoms, 1,232 k-points) to 5.8 min (36 atoms, 88 k-points, cell with vacuum) on 16 vCPUs (AMD EPYC), summing to 26 min.", "Together these used 19 vCPU-hours.", "These runs were for 5 cuts of its faces together."]}}